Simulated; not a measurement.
{"formula": "LiVO2F2", "space_group": "P2_1/c", "property": "band gap", "method": {"name": "HSE06, without phonons or spin–orbit coupling, but for the values that name the coupling", "program": "dft", "known_error": "In our tests on 25 oxides of early transition metals to which it gave 2 to 4 eV, HSE06 missed the measured gap, mostly an edge of absorption, by 0.4 eV on average, and was usually too wide."}, "notes": ["Coordinates of k are in the reciprocal axes of the conventional cell."], "caution": "The crystal's structure or ground state is in some doubt; see the notes after the results.", "structure": {"cell": {"a": 7.137, "b": 4.797, "c": 7.446, "beta": 103.97}, "sites": [["Li", "4e", 0.1476, 0.2541, 0.3416], ["V", "4e", 0.338, 0.7311, 0.1556], ["O", "4e", 0.3166, 0.606, 0.951], ["O", "4e", 0.4512, 0.0728, 0.8009], ["F", "4e", 0.1011, 0.5871, 0.1969], ["F", "4e", 0.1906, 0.0538, 0.0965]], "relaxed_in": "r²SCAN", "starting_structure": "a calculated one from the Materials Project"}, "values": {"band_gap_eV": 3.73, "gap_type": "indirect", "valence_top_at": "zone-boundary point k = (0.5, 0.5, 0)", "conduction_bottom_at": "zone-boundary point k = (0.5, 0, 0)", "least_direct_gap_eV": 3.82, "least_direct_gap_at": "zone-boundary point k = (0.5, 0, 0)", "band_gap_with_spin_orbit_eV": 3.73}, "ground_state": {"method": "r²SCAN", "program": "dft", "energy_above_hull_meV_per_atom": 12, "band_gap_eV": 2.57, "magnetic_order": "none"}, "notes_on_the_results": {"notes": ["Spin–orbit coupling doesn't change the gap in r²SCAN on this structure, and so is taken not to change HSE06's.", "The remaining notes are on the crystal's structure and ground state.", "The crystal lies 12 meV per atom above another structure of this formula, one from our own calculations in space group Pc."]}, "run_times": {"this_property": ["HSE06 single point with band energies (24 atoms, 50 k-points, bands at 7 k-points): 35 s on 16 vCPUs (Intel Xeon).", "r²SCAN+SOC single point with band energies (24 atoms, 36 k-points, with a search for the band edges over many further k-points): 17 s on 16 vCPUs (Intel Xeon).", "Together these used 14 vCPU-minutes.", "Of these, the runs added for a study of the band edges with spin–orbit coupling (methods run: r²SCAN+SOC) used 4.5 vCPU-minutes.", "A calculation may also rest on runs that weren't added for it."]}}